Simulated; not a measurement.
{"material": "amorphous SiO₂/largely crystalline HfO₂ with an oxide layer of 75% Ga and 25% Sn", "family": "dipole layers between amorphous silica and largely crystalline hafnia", "design": {"dopant": "Ga", "codopant": "Sn", "share": 25}, "added_cations_1e14_per_cm2": {"Ga": 5.44, "Sn": 1.81}, "method": "Learned potentials made this structure. NEP89 quenched the two films, and PET-MAD relaxed them, and then, with every mass set to 25 u, melted the middle of the stack at 5000 K, held it at 3200 K for 4.5 ps, cooled it to 1400 K in 9 ps and then to 100 K, and relaxed it. r²SCAN at 500 eV (PAW, Γ point, dipole correction) then relaxed it for up to 12 steps, towards 0.12 eV/Å. Atoms tagged 0 stayed where the potentials put them, and those tagged 2 moved as one body. The undoped stacks' and crystalline oxides' values were calculated beforehand in the DFT code, with the same PAW files. A threshold shift is the vacuum step of a blank, which is the same stack with a layer of HfO₂, less this stack's.", "check_against_measurements": "This method missed its check: for six elements, differences between mean shifts were 0.32 V off, where 0.25 was allowed and predicting no change gives 0.44. That supports a large change's direction, and not its size. The other quantities are unchecked. No measured shift was compared for Ga. No measured shift was compared for Sn.", "limits": "There is no silicon channel, gate metal or fixed charge, and the layer was put at the interface by hand. The potentials have no explicit long-range electrostatics. PET-MAD's energies favour large dipoles more than r²SCAN's do, so it probably exaggerates differences between layers. The slab's free faces can set its gap. The melt's height is fixed by an assumed volume for each oxide, which the added thickness mostly repeats.", "note": "This is one small glass. Its step scatters from glass to glass by 0.6 to 1.2 V, depending on the layer, so only the mean of many is a prediction. A state's shares are as the DFT code divides it among the atoms, and another division would give other shares.", "zero_of_the_shifts": "The blank only adds HfO₂ to HfO₂, which should shift nothing, yet its vacuum step lies 0.26 ± 0.05 V from that of the stack with no layer, for an unknown cause. So the zero of these shifts is unsure by about that much, and those from the blank were mostly more negative than the measured ones.", "threshold_shift_of_all_cells_V": {"mean": 0.078, "standard_error": 0.067, "cells": 119, "mean_from_the_stack_with_no_layer": 0.344}, "r2SCAN": {"vacuum_step_hafnia_less_silica_eV": -1.291, "slab_gap_eV": 3.777, "highest_filled_state_shares": {"O": 0.96, "Si": 0.0, "Hf": 0.03, "Ga": 0.01, "Sn": 0.0}, "lowest_empty_state_shares": {"O": 0.55, "Si": 0.03, "Hf": 0.25, "Ga": 0.1, "Sn": 0.08}, "threshold_shift_V": -0.171, "largest_force_left_eV_per_angstrom": 0.105, "dopants": {"Ga": {"effective_coordination_number": 4.15, "oxygen_bond_angstrom": 1.872, "share_of_its_oxygens_on_Si": 0.48, "share_of_its_oxygens_on_Hf": 0.57}, "Sn": {"effective_coordination_number": 5.35, "oxygen_bond_angstrom": 2.037, "share_of_its_oxygens_on_Si": 0.18, "share_of_its_oxygens_on_Hf": 0.64}}, "Si_O_Si_bridges": 41, "oxygens_on_one_Si": 13, "O_O_bonds": 0}, "structure_from_the_learned_potentials": {"cell_angstrom": [10.5, 10.5, 29.0], "elements": "O Si O O O O O O O O O O O Si Si Si O O Si Si O O O O Si Si O Si Si O Si O Si O O O O Si O Si Si O O O Si O O O O O Si O O O O O O O Si O Si O Si O O Si Si Si Si O O O Hf O O Hf Hf O O O O O O O O O O O O Hf O O O Hf O Hf O O O O O O Hf O Hf O O Hf Hf Hf O O Hf O O O Hf Hf O O O O Hf O Hf Hf O Hf O Hf O Hf O O Hf Hf O O O Hf O O O Hf Ga O O O Sn O O Ga Ga O Ga Ga Sn O O O Ga O O O O", "tags": "011001110001000011001101111100011001001110000010100101100001111000110011111211222221112122211112112122211122112122221122112121221122211222111212111111111111111111111", "positions_angstrom": [[9.02, 7.674, 6.174], [8.391, 8.656, 12.4], [3.889, 7.989, 10.09], [6.569, 7.898, 8.784], [5.704, 0.952, 7.826], [9.729, 10.245, 15.49], [8.04, 4.4, 12.479], [2.53, 1.83, 9.796], [7.184, 9.766, 6.236], [5.627, 4.313, 5.608], [6.888, 3.154, 7.492], [1.659, 3.805, 11.432], [9.786, 10.264, 6.134], [10.114, 6.482, 6.512], [3.222, 9.884, 6.454], [6.782, 3.162, 5.864], [9.073, 10.091, 12.607], [2.463, 5.917, 13.127], [4.653, 4.762, 6.874], [9.652, 3.538, 6.148], [9.521, 7.505, 12.504], [3.278, 5.536, 10.652], [3.261, 10.345, 8.006], [5.886, 2.327, 9.868], [10.067, 6.529, 13.626], [2.682, 6.921, 9.972], [2.271, 9.873, 10.363], [1.664, 5.387, 11.834], [9.175, 4.836, 8.77], [6.327, 1.685, 5.374], [5.993, 0.391, 6.302], [7.096, 10.499, 9.763], [3.716, 9.324, 11.01], [0.166, 2.249, 6.007], [3.303, 5.57, 6.449], [9.768, 2.474, 11.997], [5.41, 5.811, 7.839], [2.508, 6.942, 6.866], [4.779, 0.031, 10.885], [4.676, 4.939, 11.373], [7.603, 9.014, 9.426], [2.224, 7.022, 8.458], [3.272, 8.268, 6.374], [9.987, 6.098, 8.104], [8.67, 9.215, 6.664], [1.891, 0.118, 5.833], [7.943, 8.386, 10.859], [4.352, 3.371, 7.71], [6.834, 1.318, 12.079], [10.084, 5.055, 5.702], [0.534, 0.724, 6.536], [9.699, 4.455, 10.256], [1.067, 7.062, 6.154], [3.831, 8.648, 12.501], [5.026, 5.297, 12.882], [8.748, 9.251, 8.286], [8.274, 3.358, 5.292], [9.363, 3.619, 7.732], [5.638, 2.512, 8.299], [4.189, 3.367, 11.346], [6.152, 0.922, 10.696], [9.038, 6.075, 14.74], [9.45, 4.027, 11.801], [4.597, 10.316, 5.734], [0.81, 0.624, 8.166], [6.348, 6.304, 9.039], [2.751, 2.603, 11.218], [2.639, 0.505, 13.668], [2.168, 0.381, 9.056], [7.698, 5.417, 9.034], [7.242, 8.323, 13.513], [5.729, 5.713, 10.43], [4.008, 3.738, 18.005], [2.312, 7.353, 17.916], [8.676, 2.978, 17.558], [1.96, 0.797, 23.275], [1.864, 1.337, 17.044], [0.4, 2.652, 16.272], [3.709, 7.196, 23.706], [3.709, 10.003, 23.647], [7.208, 10.005, 23.655], [7.211, 1.946, 23.705], [3.71, 4.753, 23.652], [7.436, 3.409, 20.055], [3.854, 4.96, 16.071], [7.769, 8.19, 16.687], [8.95, 4.8, 21.699], [0.022, 1.047, 18.089], [8.958, 7.521, 21.891], [8.959, 0.799, 23.277], [5.458, 10.048, 21.694], [5.24, 7.989, 17.859], [8.114, 0.454, 19.115], [5.513, 7.106, 19.668], [0.267, 9.214, 19.944], [1.96, 6.048, 23.279], [0.726, 7.404, 14.386], [3.008, 8.211, 15.239], [8.948, 10.048, 21.693], [5.81, 3.053, 17.294], [7.207, 4.756, 23.66], [5.458, 4.8, 21.698], [5.461, 0.798, 23.279], [8.357, 2.198, 14.404], [9.857, 0.587, 19.915], [9.968, 5.16, 18.924], [3.709, 1.944, 23.705], [0.21, 3.384, 22.179], [0.891, 9.328, 15.255], [4.29, 0.707, 20.029], [1.957, 4.795, 21.697], [2.061, 3.278, 18.079], [3.711, 8.633, 22.176], [1.96, 2.269, 21.888], [5.46, 7.521, 21.894], [1.957, 10.044, 21.692], [3.881, 6.872, 16.838], [0.075, 3.426, 18.313], [0.207, 10.003, 23.645], [0.21, 7.196, 23.705], [4.199, 0.299, 14.16], [2.696, 0.465, 18.909], [0.21, 8.633, 22.175], [2.588, 1.562, 12.463], [7.21, 3.389, 22.182], [2.019, 8.984, 18.959], [7.211, 7.197, 23.708], [3.71, 3.384, 22.179], [0.032, 2.566, 20.12], [6.788, 9.442, 17.832], [0.211, 1.944, 23.704], [8.958, 6.05, 23.282], [5.462, 2.271, 21.893], [7.328, 0.92, 16.709], [5.447, 1.492, 15.809], [5.461, 6.049, 23.283], [8.96, 2.272, 21.891], [0.208, 4.754, 23.65], [3.774, 8.784, 20.075], [7.114, 2.182, 18.534], [4.132, 2.714, 19.81], [1.96, 7.518, 21.89], [5.645, 2.946, 14.393], [7.209, 8.638, 22.179], [4.682, 9.056, 14.777], [5.612, 0.623, 18.686], [4.37, 5.642, 18.561], [1.336, 6.76, 10.912], [9.217, 1.535, 16.143], [1.741, 9.634, 13.371], [1.796, 0.812, 15.036], [4.926, 4.727, 14.604], [7.38, 3.755, 14.053], [0.058, 5.186, 12.642], [8.46, 5.039, 19.852], [2.498, 7.723, 13.462], [7.318, 7.083, 15.111], [6.713, 5.127, 15.122], [1.607, 9.729, 17.067], [7.084, 6.084, 19.586], [8.559, 1.298, 12.693], [5.291, 7.328, 15.182], [3.722, 1.979, 16.616], [6.795, 8.683, 19.821], [5.472, 9.963, 16.17]]}, "structure_after_r2SCAN": {"cell_angstrom": [10.5, 10.5, 29.0], "elements": "O Si O O O O O O O O O O O Si Si Si O O Si Si O O O O Si Si O Si Si O Si O Si O O O O Si O Si Si O O O Si O O O O O Si O O O O O O O Si O Si O Si O O Si Si Si Si O O O Hf O O Hf Hf O O O O O O O O O O O O Hf O O O Hf O Hf O O O O O O Hf O Hf O O Hf Hf Hf O O Hf O O O Hf Hf O O O O Hf O Hf Hf O Hf O Hf O Hf O O Hf Hf O O O Hf O O O Hf Ga O O O Sn O O Ga Ga O Ga Ga Sn O O O Ga O O O O", "tags": "011001110001000011001101111100011001001110000010100101100001111000110011111211222221112122211112112122211122112122221122112121221122211222111212111111111111111111111", "positions_angstrom": [[9.02, 7.674, 6.174], [8.346, 8.727, 12.365], [3.87, 8.037, 10.131], [6.569, 7.898, 8.784], [5.704, 0.952, 7.826], [9.442, 10.396, 15.316], [7.97, 4.496, 12.425], [2.508, 1.876, 9.72], [7.184, 9.766, 6.236], [5.627, 4.313, 5.608], [6.888, 3.154, 7.492], [1.588, 3.923, 11.344], [9.786, 10.264, 6.134], [10.114, 6.482, 6.512], [3.222, 9.884, 6.454], [6.782, 3.162, 5.864], [9.081, 10.144, 12.531], [2.4, 6.021, 13.102], [4.653, 4.762, 6.874], [9.652, 3.538, 6.148], [9.434, 7.539, 12.458], [3.246, 5.6, 10.614], [3.261, 10.345, 8.006], [5.873, 2.349, 9.867], [9.947, 6.596, 13.619], [2.658, 6.98, 9.974], [2.266, 9.916, 10.384], [1.576, 5.476, 11.832], [9.175, 4.836, 8.77], [6.327, 1.685, 5.374], [5.993, 0.391, 6.302], [7.072, 10.52, 9.732], [3.709, 9.377, 11.032], [0.166, 2.249, 6.007], [3.303, 5.57, 6.449], [9.734, 2.548, 12.019], [5.41, 5.811, 7.839], [2.508, 6.942, 6.866], [4.762, 0.074, 10.883], [4.62, 4.987, 11.327], [7.581, 9.033, 9.405], [2.224, 7.022, 8.458], [3.272, 8.268, 6.374], [9.987, 6.098, 8.104], [8.67, 9.215, 6.664], [1.891, 0.118, 5.833], [7.882, 8.424, 10.846], [4.352, 3.371, 7.71], [6.807, 1.324, 12.064], [10.084, 5.055, 5.702], [0.534, 0.724, 6.536], [9.689, 4.487, 10.259], [1.067, 7.062, 6.154], [3.821, 8.732, 12.552], [4.966, 5.383, 12.817], [8.748, 9.251, 8.286], [8.274, 3.358, 5.292], [9.363, 3.619, 7.732], [5.638, 2.512, 8.299], [4.116, 3.424, 11.276], [6.141, 0.941, 10.676], [8.915, 6.215, 14.75], [9.394, 4.09, 11.803], [4.597, 10.316, 5.734], [0.81, 0.624, 8.166], [6.348, 6.304, 9.039], [2.662, 2.704, 11.116], [2.42, 0.628, 13.527], [2.168, 0.381, 9.056], [7.698, 5.417, 9.034], [7.196, 8.449, 13.484], [5.709, 5.724, 10.408], [3.675, 3.963, 17.808], [2.027, 7.596, 17.728], [8.34, 3.199, 17.375], [1.574, 1.096, 23.049], [1.54, 1.569, 16.822], [0.078, 2.846, 16.058], [3.322, 7.495, 23.48], [3.322, 10.302, 23.421], [6.821, 10.304, 23.429], [6.824, 2.245, 23.479], [3.323, 5.052, 23.426], [7.064, 3.684, 19.84], [3.614, 5.164, 15.926], [7.542, 8.34, 16.636], [8.563, 5.099, 21.473], [-0.355, 1.256, 17.866], [8.572, 7.82, 21.665], [8.572, 1.098, 23.051], [5.071, 10.347, 21.467], [4.944, 8.212, 17.72], [7.762, 0.685, 18.962], [5.172, 7.302, 19.511], [-0.106, 9.463, 19.727], [1.573, 6.347, 23.053], [0.606, 7.506, 14.33], [2.849, 8.414, 15.141], [8.562, 10.348, 21.467], [5.464, 3.246, 17.127], [6.821, 5.055, 23.434], [5.072, 5.099, 21.472], [5.074, 1.097, 23.053], [8.161, 2.307, 14.291], [9.515, 0.842, 19.716], [9.632, 5.414, 18.696], [3.323, 2.243, 23.479], [-0.176, 3.683, 21.953], [0.612, 9.507, 15.067], [3.927, 0.922, 19.789], [1.57, 5.094, 21.471], [1.725, 3.503, 17.849], [3.325, 8.933, 21.95], [1.574, 2.568, 21.661], [5.073, 7.82, 21.668], [1.57, 10.343, 21.466], [3.616, 7.097, 16.685], [-0.26, 3.684, 18.081], [-0.179, 10.302, 23.419], [-0.176, 7.495, 23.479], [3.962, 0.479, 14.054], [2.308, 0.707, 18.699], [-0.176, 8.932, 21.949], [2.393, 1.685, 12.34], [6.823, 3.688, 21.956], [1.655, 9.218, 18.749], [6.824, 7.496, 23.481], [3.324, 3.684, 21.953], [-0.334, 2.83, 19.886], [6.503, 9.635, 17.687], [-0.175, 2.244, 23.478], [8.572, 6.349, 23.056], [5.075, 2.57, 21.667], [7.032, 1.106, 16.573], [5.135, 1.621, 15.651], [5.074, 6.348, 23.057], [8.573, 2.572, 21.665], [-0.178, 5.053, 23.424], [3.409, 9.086, 19.858], [6.776, 2.414, 18.35], [3.769, 2.931, 19.594], [1.573, 7.817, 21.663], [5.444, 3.092, 14.294], [6.822, 8.937, 21.953], [4.529, 9.163, 14.532], [5.251, 0.829, 18.442], [4.016, 5.857, 18.428], [1.302, 6.855, 10.906], [8.924, 1.667, 16.046], [1.61, 9.712, 13.2], [1.49, 0.962, 14.821], [4.786, 4.911, 14.554], [7.18, 3.847, 13.937], [-0.01, 5.257, 12.646], [8.116, 5.291, 19.61], [2.336, 7.831, 13.416], [7.156, 7.197, 15.07], [6.587, 5.234, 15.052], [1.255, 9.95, 16.868], [6.745, 6.323, 19.279], [8.528, 1.347, 12.679], [5.127, 7.429, 15.041], [3.398, 2.156, 16.414], [6.46, 8.909, 19.702], [5.287, 10.082, 15.94]]}, "run_times": ["melt and quench of 2 cells with the learned potential PET-MAD, 64 runs (165 atoms): 4,170 to 7,216 s each on 4 vCPUs (AMD EPYC).", "r²SCAN relaxation, 128 runs (165 atoms): 129 to 1,462 s each on 16 vCPUs (AMD EPYC, Intel Xeon).", "HSE06 single point, 4 runs (165 atoms): 573 to 1,313 s each on 16 vCPUs (AMD EPYC, Intel Xeon)."]}